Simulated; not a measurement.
{"formula": "RaCo2N2", "space_group": "I4/mcm", "property": "relaxed structure and formation energy", "method": {"name": "r²SCAN", "program": "dft", "known_error": "On magnetic metals in our tests, it missed measured formation enthalpies by 0.08 eV per atom and volumes by 2% on average."}, "notes": ["One compound that might be among its lowest competing phases, RaCoN (structure by analogy, space group Pnma, with 60 atoms in its primitive cell), went uncalculated, so the energy above the hull may be too low.", "DFT took every step of the relaxation. No distortion of lower symmetry was looked for, except any that an order of spins or orbitals brings, so the crystal may be unstable against one.", "The values with spin–orbit coupling rest on a further run, with no atom moved and the spins started along c. All the others leave it out.", "The hull is built from a list of measured and predicted phases of these elements, in the same method. Most of those were relaxed by a learned potential and then loosely by DFT, which in a few left the potential's cell as it was.", "In our tests the cohesive energies of 22 transition metals missed by 0.4 eV per atom on average, and a compound carries its elements' errors in proportion.", "The states at the Fermi level are averaged over about 0.1 eV.", "The formation energy is relative to bcc Ra, ferromagnetic fcc Co (lower in r²SCAN than its usual form) and N₂ molecules.", "Our list of phases has no other structure of this formula, so none was compared.", "Nearly all the compounds of Ra from which the hull is built are copies of like elements' compounds, so a missing competing phase is likelier than usual.", "Radium has no stable isotope, so this crystal is radioactive.", "r²SCAN puts the magnetic metals Cr, Fe and Co too low in energy beside many of their compounds, so this crystal's energy above the hull may be too high."], "caution": "Some of these results are doubtful; see the notes after them.", "structure": {"cell": {"a": 6.069, "c": 9.389}, "sites": [["Ra", "4a", 0, 0, 0.25], ["Co", "8h", 0.1317, 0.6317, 0], ["N", "8h", 0.336, 0.836, 0]], "relaxed_in": "r²SCAN", "before_relaxation": {"source": "a guess, made by putting other elements into another crystal's structure, with its cell estimated from like compounds, by learned potentials and a fit to DFT's volumes", "space_group": "I4/mcm", "cell": {"a": 6.074, "c": 9.542}, "sites": [["Ra", "4a", 0, 0, 0.25], ["Co", "8h", 0.1324, 0.6324, 0], ["N", "8h", 0.3363, 0.8363, 0]]}}, "values": {"formation_energy_eV_per_atom": -0.301, "energy_above_hull_meV_per_atom": 22, "cohesive_energy_eV_per_atom": 4.4, "band_gap_eV": 0.0, "states_at_fermi_level_per_eV_per_atom": 0.21, "unenhanced_sommerfeld_coefficient_mJ_per_K2_per_mol_of_atoms": 0.5, "density_g_per_cm3": 7.14, "volume_Å3_per_atom": 17.29, "magnetic_order": "antiferromagnetic", "kind_of_order_is_decided_in_this_method": true, "net_moment_μB_per_formula_unit": 0.0, "formation_energy_with_spin_orbit_eV_per_atom": -0.301, "band_gap_with_spin_orbit_eV": 0.0, "states_at_fermi_level_with_spin_orbit_per_eV_per_atom": 0.21, "dimensions_of_bonding": 3, "is_polar": false, "nearest_neighbours_Å": {"Co–N": 1.75, "Ra–N": 3.26}, "neighbours": {"Ra": "8 N at 3.26 Å and 8 Co at 3.34 Å", "Co": "3 N (1 at 1.75 and 2 at 1.81 Å), 1 Co at 2.26 Å and 4 Ra at 3.34 Å [CoN₃ trigonal plane]", "N": "3 Co (1 at 1.75 and 2 at 1.81 Å) and 4 Ra at 3.26 Å"}, "lowest_mixture_of_other_formulas": [{"formula": "RaN2", "space_group": "C2/c", "share_of_atoms": 0.6, "formation_energy_eV_per_atom": -0.538, "structure_is_by_analogy": true}, {"formula": "Co", "share_of_atoms": 0.4}], "energy_above_that_mixture_meV_per_atom": 22}, "notes_on_the_results": {"notes": ["Through its 8 N, Ra shares faces with 2 Ra, edges with 4 Ra and 8 Co, and corners with 8 Ra and 8 Co. Through its 3 N, Co shares edges with 4 Ra and 1 Co, and corners with 4 Ra and 4 Co (Co–N–Co 141°).", "The relaxed crystal is itself among the listed phases, one built by analogy with a form of BaCo₂N₂.", "DFT often gives a metal weak moments that the real one lacks, so this one's may not be real.", "In its magnetic order, a distortion strains the crystal by up to 0.5% and shifts atoms by up to 0.03 Å, which is averaged out in the structure that is given.", "It has no gap, as the valence and conduction bands overlap, by at least 0.21 eV.", "With spin–orbit coupling it has no gap, as the valence and conduction bands overlap by at least 0.19 eV. Without it there is none, as they overlap by at least 0.21 eV. The two overlaps come from different k-points, so a change in them needn't all be the coupling's."]}, "run_times": {"relaxation_and_ground_state": ["r²SCAN single point, 14 runs (10 atoms): from 18 s (245 k-points, light settings) to 8.9 min (245 k-points, spin-polarised, light settings) on 4 vCPUs (Intel Xeon), summing to 34 min.", "r²SCAN single point, 9 runs (spin-polarised): from 25 s (20 atoms, 150 k-points, light settings) to 8.7 min (20 atoms, 128 k-points, light settings) on 16 vCPUs (Intel Xeon), summing to 22 min.", "r²SCAN relaxation, 2 runs (10 atoms, 6×6×6 k-mesh): 1.8 min (7 steps) and 1.9 min (6 steps) on 4 vCPUs (Intel Xeon).", "r²SCAN relaxation, 4 runs (spin-polarised): from 4.3 min (20 atoms, 108 k-points, 10 steps) to 7.0 min (10 atoms, 200 k-points, 16 steps) on 16 vCPUs (Intel Xeon), summing to 23 min.", "r²SCAN single point with band energies, 3 runs (20 atoms, 256 k-points, spin-polarised): from 1.7 min (bands at 17 k-points) to 4.1 min (bands at 143 k-points) on 16 vCPUs (Intel Xeon), summing to 7.5 min.", "r²SCAN single point with density of states (20 atoms, 75 k-points, 600-point k-mesh for the density of states, spin-polarised): 47 s on 16 vCPUs (Intel Xeon).", "r²SCAN+SOC single point with density of states (20 atoms, 75 k-points, 600-point k-mesh for the density of states): 20 min on 16 vCPUs (Intel Xeon).", "r²SCAN+SOC single point with band energies (20 atoms, 75 k-points, bands at 15 k-points): 6.1 min on 16 vCPUs (Intel Xeon).", "Together these used 24 vCPU-hours."]}}